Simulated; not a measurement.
{"formula": "SiO2", "space_group": "R-3m", "property": "refractive index and optical absorption", "method": {"name": "r²SCAN by independent particles, moved to HSE06's gap, without excitons, local fields, phonons or spin–orbit coupling", "program": "dft", "known_error": "In our tests on 54 crystals with direct gaps over 1.2 eV, it missed the refractive index measured below the gap by 3% on average, while Abbe numbers were about a quarter too high, and absorption near the edge was often only half the measured."}, "notes": ["The onsets share the error of HSE06's gap. In our tests on 19 crystals other than halides to which it gave over 6 eV, HSE06 missed the measured gap, mostly an edge of absorption, by 0.65 eV on average, and was usually too narrow.", "The remaining notes are on the crystal's structure and ground state.", "The gap in r²SCAN is typically 20 to 30% too narrow, by our tests."], "caution": "The crystal's structure or ground state is in some doubt; see the notes after the results.", "structure": {"cell": {"a": 13.601, "c": 14.837}, "sites": [["Si", "36i", 0.0001, 0.2287, 0.1043], ["O", "18f", 0.2624, 0, 0], ["O", "18g", 0.3527, 0, 0.5], ["O", "18h", 0.099, 0.901, 0.8788], ["O", "18h", 0.1201, 0.8799, 0.1304]], "relaxed_in": "r²SCAN", "starting_structure": "a calculated one from the Materials Project"}, "values": {"refractive_index_at_long_wavelengths": 1.33, "electronic_permittivity": 1.76, "refractive_index_at_589_nm": 1.33, "birefringence_at_long_wavelengths": 0.0, "birefringence_at_589_nm": 0.0, "abbe_number": 85, "onset_of_direct_absorption_at_1_per_μm_eV": 9.11, "onset_above_band_gap_eV": 1.56, "onset_of_direct_absorption_at_10_per_μm_eV": 9.53, "direct_absorption_at_589_nm_per_μm": 0, "efficiency_of_an_ideal_solar_cell_0.5_μm_thick_by_direct_absorption_percent": 0.0}, "measured": ["Measured on SiO2 (phase not stated): electronic permittivity 2.37.", "Measured on SiO2 (amorphous): electronic permittivity 2.13 (293 K, square of refractive index).", "Measured on SiO2 (amorphous): electronic permittivity 2.25.", "Measured on SiO2 (amorphous): refractive index 1.46 (glass).", "Measured on SiO2 (quartz, P3121): refractive index 1.544 (at 589 nm, birefringent).", "Measured on SiO2 (amorphous): refractive index 1.458 (fibre core).", "Measured on SiO2 (quartz (amethyst), P3121): size of the birefringence 0.009 (single crystal).", "Measured on SiO2 (quartz, P3121): size of the birefringence 0.009 (amethyst quartz)."], "ground_state": {"method": "r²SCAN", "program": "dft", "energy_above_hull_meV_per_atom": 21, "magnetic_order": "none"}, "notes_on_the_results": {"notes": ["Every transition is moved up by 0.97 eV, which makes the least direct gap 7.55 eV, as in HSE06. That is also its band gap.", "The transition across r²SCAN's least direct gap, at Γ, is forbidden or nearly so: its Kane energy 2|p|²/m is under 0.01 eV. The first transition at that point whose mean Kane energy is 1 eV or more lies 1.87 eV higher.", "Direct absorption that is under 1 per μm, but can still matter in a thick piece, begins at the least direct gap of 7.55 eV.", "The polarisations' onsets lie close together: their spread, from where one reaches 1 per μm to where all do, is 0.03 eV.", "Up to 15 eV, the mean ε₂, smoothed by 0.1 eV, has peaks of 0.57 at 9.9 eV and 2.0 at 11.7 eV.", "The remaining notes are on the crystal's structure and ground state.", "The crystal lies 21 meV per atom above another structure of this formula, a measured one (COD 9005017) in space group P3_221."]}, "run_times": {"this_property": ["HSE06 single point with band energies (36 atoms, 2×2×2 k-mesh, bands at 1 k-point): 21 s on 32 vCPUs (AMD EPYC).", "r²SCAN single point with independent-particle optics, 2 runs (36 atoms, 3×3×3 k-mesh): 45 s (1 k-point for the optics, 105 empty bands) and 15 min (172 empty bands, k·p interpolation between the k-points) on 4 vCPUs (AMD EPYC).", "Together these used 75 vCPU-minutes."]}}